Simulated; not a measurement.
{"material": "amorphous SiO₂/largely crystalline HfO₂ with an oxide layer of 75% In and 25% La", "family": "dipole layers between amorphous silica and largely crystalline hafnia", "design": {"dopant": "La", "codopant": "In", "share": 75}, "added_cations_1e14_per_cm2": {"In": 5.44, "La": 1.81}, "method": "Learned potentials made this structure. NEP89 quenched the two films, and PET-MAD relaxed them, and then, with every mass set to 25 u, melted the middle of the stack at 5000 K, held it at 3200 K for 4.5 ps, cooled it to 1400 K in 9 ps and then to 100 K, and relaxed it. r²SCAN at 500 eV (PAW, Γ point, dipole correction) then relaxed it for up to 12 steps, towards 0.12 eV/Å. Atoms tagged 0 stayed where the potentials put them, and those tagged 2 moved as one body. The undoped stacks' and crystalline oxides' values were calculated beforehand in the DFT code, with the same PAW files. A threshold shift is the vacuum step of a blank, which is the same stack with a layer of HfO₂, less this stack's.", "check_against_measurements": "This method missed its check: for six elements, differences between mean shifts were 0.32 V off, where 0.25 was allowed and predicting no change gives 0.44. That supports a large change's direction, and not its size. The other quantities are unchecked. No measured shift was compared for In.", "limits": "There is no silicon channel, gate metal or fixed charge, and the layer was put at the interface by hand. The potentials have no explicit long-range electrostatics. PET-MAD's energies favour large dipoles more than r²SCAN's do, so it probably exaggerates differences between layers. The slab's free faces can set its gap. The melt's height is fixed by an assumed volume for each oxide, which the added thickness mostly repeats.", "note": "This is one small glass. Its step scatters from glass to glass by 0.6 to 1.2 V, depending on the layer, so only the mean of many is a prediction. A state's shares are as the DFT code divides it among the atoms, and another division would give other shares.", "zero_of_the_shifts": "The blank only adds HfO₂ to HfO₂, which should shift nothing, yet its vacuum step lies 0.26 ± 0.05 V from that of the stack with no layer, for an unknown cause. So the zero of these shifts is unsure by about that much, and those from the blank were mostly more negative than the measured ones. This layer's mean shift is negative from the blank and positive from the stack with no layer, so the calculation doesn't show which way it moves a threshold.", "threshold_shift_of_all_cells_V": {"mean": -0.252, "standard_error": 0.069, "cells": 127, "mean_from_the_stack_with_no_layer": 0.016}, "r2SCAN": {"vacuum_step_hafnia_less_silica_eV": -1.551, "slab_gap_eV": 3.166, "highest_filled_state_shares": {"O": 0.95, "Si": 0.0, "Hf": 0.04, "In": 0.0, "La": 0.0}, "lowest_empty_state_shares": {"O": 0.56, "Si": 0.02, "Hf": 0.06, "In": 0.36, "La": 0.02}, "threshold_shift_V": 0.803, "largest_force_left_eV_per_angstrom": 0.651, "dopants": {"In": {"effective_coordination_number": 4.59, "oxygen_bond_angstrom": 2.106, "share_of_its_oxygens_on_Si": 0.57, "share_of_its_oxygens_on_Hf": 0.57}, "La": {"effective_coordination_number": 5.59, "oxygen_bond_angstrom": 2.454, "share_of_its_oxygens_on_Si": 0.23, "share_of_its_oxygens_on_Hf": 0.69}}, "Si_O_Si_bridges": 42, "oxygens_on_one_Si": 13, "O_O_bonds": 0}, "structure_from_the_learned_potentials": {"cell_angstrom": [10.5, 10.5, 29.0], "elements": "O Si Si O Si Si O O O O O O O O Si Si O Si O O Si O Si O O O O O O O O O Si Si Si Si O Si O O O O O O O O O Si Si Si O O Si O Si Si Si O O Si O Si O O O O O O O O Si O O O O Hf O Hf Hf O O Hf O O Hf O O O O O O O O O Hf O O O O Hf Hf O Hf Hf Hf O O Hf O Hf O O Hf Hf Hf O Hf O Hf Hf O Hf O O O O O O O O O O O O Hf O O Hf O O Hf Hf O O O In In O O O In O O O La In La In O O O O O In", "tags": "00111101010010011110101010000111100000111001111110000100010111100000100121211221211121122222111212121221122221222221121211111112212111122221121211111111111111111111", "positions_angstrom": [[3.792, 8.636, 7.664], [7.759, 6.128, 5.931], [9.645, 1.204, 9.451], [5.018, 9.921, 12.298], [10.477, 8.772, 8.967], [2.127, 9.366, 11.171], [2.529, 9.743, 5.735], [3.964, 5.278, 9.842], [0.84, 8.974, 7.539], [9.651, 7.362, 9.015], [9.82, 1.981, 8.067], [0.315, 0.647, 6.047], [0.963, 8.691, 10.286], [5.934, 2.507, 5.641], [5.158, 8.145, 8.406], [5.937, 9.47, 11.012], [7.486, 4.142, 11.819], [3.202, 0.962, 9.142], [3.821, 1.653, 13.033], [5.305, 6.587, 8.023], [0.583, 1.342, 12.031], [7.894, 6.068, 7.542], [3.395, 5.272, 11.349], [7.062, 10.428, 5.595], [6.361, 2.989, 9.717], [6.581, 5.103, 5.483], [7.075, 1.338, 7.793], [5.059, 8.904, 5.358], [7.426, 7.683, 5.522], [5.243, 8.39, 9.991], [2.794, 8.381, 12.322], [6.308, 0.308, 10.151], [7.779, 3.534, 10.366], [0.003, 4.905, 6.07], [1.467, 10.311, 6.82], [2.9, 5.617, 5.864], [6.392, 8.9, 7.663], [5.436, 4.038, 5.949], [3.886, 3.892, 12.002], [1.822, 5.483, 11.597], [8.599, 2.114, 10.295], [0.161, 3.307, 5.917], [8.515, 2.015, 5.744], [4.294, 6.33, 12.251], [1.583, 0.018, 12.243], [0.437, 1.274, 10.421], [3.064, 2.092, 10.316], [6.178, 0.474, 16.236], [6.098, 1.513, 9.063], [7.073, 1.446, 6.175], [10.377, 5.223, 7.669], [4.625, 1.343, 8.373], [3.629, 8.592, 6.028], [8.609, 4.789, 9.628], [6.535, 8.962, 6.024], [9.963, 1.967, 6.447], [4.356, 5.309, 8.288], [1.503, 2.673, 12.374], [9.2, 5.596, 5.349], [3.115, 2.498, 11.908], [3.112, 10.088, 10.076], [3.489, 7.259, 13.381], [9.489, 10.085, 9.155], [1.372, 5.433, 5.396], [4.016, 4.548, 5.277], [2.956, 5.472, 7.49], [5.168, 4.098, 7.564], [2.117, 0.875, 7.894], [9.783, 1.323, 12.917], [3.246, 7.139, 5.457], [9.157, 5.873, 8.522], [7.119, 8.668, 11.826], [4.317, 7.44, 23.723], [7.426, 0.417, 15.125], [0.819, 10.254, 23.678], [6.142, 9.944, 19.482], [4.314, 8.978, 19.977], [0.819, 3.635, 22.188], [4.319, 8.886, 22.201], [9.127, 2.903, 15.842], [6.071, 5.05, 21.706], [2.695, 4.766, 19.533], [0.884, 4.005, 20.125], [7.797, 9.043, 20.058], [4.318, 3.634, 22.19], [1.378, 1.339, 18.682], [3.904, 6.598, 16.593], [6.07, 10.3, 21.716], [0.818, 5.0, 23.663], [7.816, 10.254, 23.677], [7.821, 5.001, 23.663], [2.569, 5.048, 21.707], [7.524, 3.813, 20.08], [8.278, 6.24, 19.432], [2.543, 10.491, 19.514], [7.816, 2.196, 23.719], [9.98, 9.462, 15.006], [7.816, 7.441, 23.721], [2.129, 6.463, 18.519], [6.067, 6.296, 23.293], [5.971, 6.92, 15.999], [4.316, 2.194, 23.721], [0.819, 8.888, 22.203], [0.536, 2.87, 17.134], [1.963, 5.83, 16.445], [2.569, 2.52, 21.906], [9.569, 7.773, 21.911], [7.818, 8.887, 22.202], [9.567, 10.3, 21.721], [6.297, 5.624, 19.552], [6.067, 7.773, 21.91], [2.568, 10.301, 21.718], [9.568, 6.295, 23.293], [9.567, 1.053, 23.302], [2.568, 6.296, 23.293], [0.946, 9.411, 20.14], [9.463, 4.432, 19.563], [0.818, 2.196, 23.717], [9.42, 7.197, 18.007], [6.068, 1.049, 23.3], [2.232, 4.028, 17.65], [1.024, 9.507, 16.43], [0.529, 7.307, 16.365], [2.603, 9.238, 17.893], [9.571, 2.724, 18.498], [2.391, 6.415, 14.26], [4.539, 0.986, 19.239], [9.567, 2.521, 21.907], [4.322, 10.252, 23.675], [7.244, 7.811, 14.532], [4.319, 5.0, 23.663], [4.298, 6.152, 19.798], [6.42, 5.21, 15.108], [6.117, 1.994, 16.885], [3.827, 7.592, 18.451], [9.569, 5.048, 21.705], [6.066, 2.521, 21.907], [7.817, 3.635, 22.188], [2.569, 7.774, 21.911], [4.402, 3.644, 20.002], [5.845, 2.493, 19.021], [2.568, 1.051, 23.301], [9.908, 9.139, 17.84], [0.818, 7.44, 23.722], [5.034, 10.487, 15.198], [7.311, 3.707, 16.243], [9.421, 1.005, 14.888], [8.118, 6.905, 16.634], [7.213, 1.157, 19.472], [6.279, 9.894, 17.435], [3.413, 10.4, 13.827], [10.218, 5.29, 17.922], [4.755, 7.747, 14.29], [2.328, 9.296, 15.037], [9.585, 0.323, 19.432], [9.345, 7.537, 14.893], [7.039, 6.106, 12.712], [6.45, 9.527, 13.756], [1.047, 4.334, 15.389], [9.48, 6.038, 13.491], [6.245, 4.367, 17.971], [0.641, 1.089, 16.173], [5.877, 7.211, 18.103], [0.86, 5.079, 13.397]]}, "structure_after_r2SCAN": {"cell_angstrom": [10.5, 10.5, 29.0], "elements": "O Si Si O Si Si O O O O O O O O Si Si O Si O O Si O Si O O O O O O O O O Si Si Si Si O Si O O O O O O O O O Si Si Si O O Si O Si Si Si O O Si O Si O O O O O O O O Si O O O O Hf O Hf Hf O O Hf O O Hf O O O O O O O O O Hf O O O O Hf Hf O Hf Hf Hf O O Hf O Hf O O Hf Hf Hf O Hf O Hf Hf O Hf O O O O O O O O O O O O Hf O O Hf O O Hf Hf O O O In In O O O In O O O La In La In O O O O O In", "tags": "00111101010010011110101010000111100000111001111110000100010111100000100121211221211121122222111212121221122221222221121211111112212111122221121211111111111111111111", "positions_angstrom": [[3.792, 8.636, 7.664], [7.759, 6.128, 5.931], [9.691, 1.187, 9.438], [5.151, 9.909, 12.221], [10.492, 8.77, 8.968], [2.204, 9.371, 11.108], [2.529, 9.743, 5.735], [4.081, 5.293, 9.845], [0.84, 8.974, 7.539], [9.659, 7.36, 9.02], [9.82, 1.981, 8.067], [0.315, 0.647, 6.047], [0.981, 8.731, 10.27], [5.934, 2.507, 5.641], [5.158, 8.145, 8.406], [6.017, 9.47, 10.911], [7.557, 4.021, 11.841], [3.207, 0.999, 9.122], [3.969, 1.784, 12.936], [5.305, 6.587, 8.023], [0.73, 1.378, 11.891], [7.894, 6.068, 7.542], [3.52, 5.442, 11.35], [7.062, 10.428, 5.595], [6.401, 2.99, 9.705], [6.581, 5.103, 5.483], [7.075, 1.338, 7.793], [5.059, 8.904, 5.358], [7.426, 7.683, 5.522], [5.231, 8.398, 9.973], [2.908, 8.368, 12.146], [6.359, 0.321, 10.092], [7.824, 3.486, 10.366], [0.003, 4.905, 6.07], [1.467, 10.311, 6.82], [2.9, 5.617, 5.864], [6.392, 8.9, 7.663], [5.436, 4.038, 5.949], [3.932, 4.035, 12.026], [1.931, 5.606, 11.452], [8.658, 2.087, 10.289], [0.161, 3.307, 5.917], [8.515, 2.015, 5.744], [4.433, 6.486, 12.212], [1.743, 0.087, 12.168], [0.564, 1.301, 10.288], [3.141, 2.171, 10.267], [6.573, 0.411, 15.902], [6.097, 1.53, 9.044], [7.073, 1.446, 6.175], [10.377, 5.223, 7.669], [4.625, 1.343, 8.373], [3.629, 8.592, 6.028], [8.597, 4.814, 9.655], [6.535, 8.962, 6.024], [9.963, 1.967, 6.447], [4.356, 5.309, 8.288], [1.596, 2.743, 12.28], [9.2, 5.596, 5.349], [3.225, 2.626, 11.833], [3.156, 10.126, 10.014], [3.652, 7.462, 13.448], [9.501, 10.078, 9.159], [1.372, 5.433, 5.396], [4.016, 4.548, 5.277], [2.956, 5.472, 7.49], [5.168, 4.098, 7.564], [2.117, 0.875, 7.894], [9.891, 1.3, 12.696], [3.246, 7.139, 5.457], [9.157, 5.873, 8.522], [7.25, 8.67, 11.617], [4.998, 7.31, 23.271], [7.774, 0.254, 14.774], [1.5, 10.124, 23.226], [6.804, 9.792, 19.034], [4.944, 8.886, 19.558], [1.5, 3.504, 21.736], [5.0, 8.756, 21.749], [9.629, 2.621, 15.523], [6.752, 4.919, 21.254], [3.339, 4.624, 19.127], [1.532, 3.875, 19.701], [8.523, 8.875, 19.516], [4.999, 3.504, 21.738], [2.05, 1.189, 18.169], [4.407, 6.427, 16.329], [6.752, 10.169, 21.264], [1.499, 4.87, 23.211], [8.497, 10.124, 23.225], [8.502, 4.871, 23.211], [3.25, 4.918, 21.255], [8.2, 3.646, 19.63], [8.821, 6.14, 19.132], [3.231, 10.376, 19.061], [8.497, 2.066, 23.267], [10.57, 9.31, 14.574], [8.497, 7.311, 23.27], [2.692, 6.336, 18.253], [6.749, 6.166, 22.841], [6.452, 6.812, 15.73], [4.998, 2.064, 23.269], [1.5, 8.758, 21.751], [1.239, 2.636, 16.654], [2.374, 5.727, 16.2], [3.25, 2.39, 21.454], [10.25, 7.643, 21.459], [8.5, 8.757, 21.75], [10.248, 10.17, 21.269], [6.89, 5.498, 19.158], [6.749, 7.643, 21.458], [3.249, 10.17, 21.267], [10.249, 6.165, 22.841], [10.248, 0.923, 22.85], [3.249, 6.166, 22.841], [1.617, 9.301, 19.683], [10.122, 4.383, 19.124], [1.5, 2.066, 23.266], [9.869, 7.303, 17.799], [6.749, 0.919, 22.848], [2.816, 3.886, 17.268], [1.592, 9.326, 16.055], [1.01, 7.294, 16.095], [3.213, 9.116, 17.442], [10.308, 2.703, 18.03], [2.693, 6.294, 14.16], [5.218, 0.871, 18.873], [10.248, 2.391, 21.456], [5.004, 10.122, 23.223], [7.68, 7.725, 14.26], [5.0, 4.87, 23.211], [4.903, 6.028, 19.451], [6.902, 5.132, 14.802], [6.659, 1.918, 16.542], [4.378, 7.45, 18.12], [10.25, 4.918, 21.254], [6.748, 2.391, 21.455], [8.498, 3.505, 21.737], [3.25, 7.644, 21.459], [5.098, 3.544, 19.568], [6.54, 2.387, 18.629], [3.249, 0.921, 22.849], [10.486, 9.248, 17.381], [1.5, 7.31, 23.27], [5.299, 10.562, 14.988], [7.868, 3.594, 15.783], [9.816, 0.744, 14.627], [8.632, 6.933, 16.392], [7.894, 0.985, 18.976], [6.739, 9.751, 17.018], [3.656, 10.505, 13.647], [10.818, 5.472, 17.652], [5.195, 7.687, 14.156], [2.959, 8.849, 14.579], [10.271, 0.347, 19.041], [9.762, 7.442, 14.615], [7.231, 6.095, 12.475], [6.653, 9.368, 13.582], [1.42, 4.194, 15.18], [9.763, 5.884, 13.301], [6.884, 4.274, 17.561], [1.363, 0.884, 15.582], [6.434, 7.132, 17.802], [1.116, 4.943, 13.213]]}, "run_times": ["melt and quench of 2 cells with the learned potential PET-MAD, 64 runs (164 atoms): 2,007 to 5,425 s each on 4 vCPUs (AMD EPYC, Intel Xeon).", "r²SCAN relaxation, 127 runs (164 atoms): 134 to 1,088 s each on 16 vCPUs (AMD EPYC, Intel Xeon).", "HSE06 single point, 4 runs (164 atoms): 428 to 749 s each on 16 vCPUs (AMD EPYC)."]}